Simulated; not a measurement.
{"formula": "Hf2Ni2GaSb", "space_group": "I-42d", "property": "electric field gradients and quadrupole couplings", "method": {"name": "r²SCAN", "program": "our DFT code", "known_error": "In our tests on 74 crystals, 83 quadrupole couplings of various elements lay typically 10% from the measured ones, and within 25% four times in five, though small ones can be far off."}, "notes": ["The gradients are for atoms at rest. Vzz is the tensor's principal value of largest size. A coupling is the size of eQVzz/h, for the isotope's tabulated quadrupole moment Q (Stone, IAEA, INDC(NDS)-0833, 2021).", "Spin–orbit coupling is left out, which can move the gradients at and beside Hf and Sb. In our tests it moved some heavy elements' by next to nothing, and Bi's in Bi₂Se₃ by over half.", "The gradient at Ni is less sure than the known error says. In our repeats of gradients over 0.3 × 10²¹ V/m² that passed our other checks, our DFT code's and VASP's sizes differed by over a quarter at 17 of 48 sites of Ni and 12 of 44 of Ir, against 4% of all others.", "The remaining notes are on the crystal's structure and ground state.", "In an intermetallic compound, boride, carbide or silicide of a transition metal, the gap in r²SCAN can be too wide as well as too narrow."], "caution": "Some of these results are doubtful; see the notes after them.", "values": {"sites": {"Hf": {"Vzz_1e21_V_per_m2": 5.44, "asymmetry": 0.81, "isotope": "177Hf", "quadrupole_coupling_size_MHz": 443, "highest_NQR_line_MHz": 88.3}, "Ni": {"Vzz_1e21_V_per_m2": -3.06, "asymmetry": 0.98, "isotope": "61Ni", "quadrupole_coupling_size_MHz": 12.0, "highest_NQR_line_MHz": 6.87}, "Ga": {"Vzz_1e21_V_per_m2": -1.51, "asymmetry": 0.0, "isotope": "69Ga", "quadrupole_coupling_size_MHz": 6.25, "highest_NQR_line_MHz": 3.12}, "Sb": {"Vzz_1e21_V_per_m2": 3.2, "asymmetry": 0.0, "Vzz_axis": "along c", "isotope": "121Sb", "quadrupole_coupling_size_MHz": 42.0, "highest_NQR_line_MHz": 12.6}}}, "structure": {"cell": {"a": 5.967, "c": 11.905}, "sites": [["Hf", "8c", 0, 0, 0.2423], ["Ni", "8d", 0.2506, 0.25, 0.125], ["Ga", "4a", 0, 0, 0], ["Sb", "4b", 0, 0, 0.5]], "relaxed_in": "r²SCAN", "starting_structure": "a calculated one from the Open Quantum Materials Database"}, "ground_state": {"method": "r²SCAN", "program": "our DFT code", "energy_above_hull_meV_per_atom": 0, "magnetic_order": "none"}, "notes_on_the_results": {"notes": ["By Löwdin's projections, Sb's p orbital along the axis of Vzz holds 1.25 electrons, and the two across it 1.25 each on average. These counts move charge from anions to cations, so they compare only between sites with like neighbours, and to about 0.03 electron. In our tests an imbalance of under 0.2 electron followed the gradient poorly.", "Where the asymmetry is near 1, Vzz's sign and axis say little."]}, "run_times": {"this_property": ["Our DFT code, r²SCAN single point with electric field gradients (12 atoms, 200 k-points): 30 s on 4 vCPUs (AMD EPYC).", "Our DFT code, r²SCAN single point (12 atoms, 200 k-points): 43 s on 4 vCPUs (AMD EPYC).", "Together these used 4.9 vCPU-minutes."]}}